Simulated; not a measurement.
{"material": "R-3m Pt₂Te₃(0001) on I4/mmm MoSi₂(110)", "family": "joints between two conductors", "design": {"substrate": "MoSi2", "film": "Pt2Te3", "fit": 1}, "method": "One abrupt interface between two stoichiometric slabs in vacuum, at 0 K, with the film strained to the substrate. Indices are on the axes of each space group's standard setting. Each crystal was relaxed beforehand in r²SCAN+rVV10 in VASP. The learned potential PET-MAD ranked its faces and endings, and with D3 chose the arrangement, and but for magnetic metals and some other magnets set the film's thinning and inner displacements and each slab's far face, which DFT holds as they are. r²SCAN+rVV10 in our DFT code (PAW, 480 eV, dipole correction) relaxed up to 6 Å on each side of the interface, and the same atoms of each slab alone, for up to three pairs of endings. The values are those of the pair with the highest work of separation less the cost of its two cuts, which is the potential's less what the bare slabs gain in DFT.", "check_against_measurements": {"summary": "The works were compared with published values for 30 pairs. The 6 pairs of solid elements, whose values rest on estimated surface energies, were 0.27 J/m² off (root mean square), but the 24 of a metal on a carbide, nitride or boride, mostly measured as liquid drops and then raised by 28% (the median by which the solid metals' calculated surface energies exceed their liquids' measured surface tensions), were 1.3 J/m² too high on average, and their differences hardly beat predicting none (1.15 against 1.26 J/m²). The work functions of 41 faces, nearly all of elements, were 0.31 eV off, and 0.11 eV too low on average. Works between other compounds, and the distance, are unchecked. About a fifth of the library was added after this comparison: most of its magnets, ordered alloys and semimetals, every crystal of over 24 atoms, and those with Pr, Nd or a noble gas.", "properties": {"work of separation": {"bar": "missed, with an error in a change of 1.18 J/m², against a bar of 0.45 and 1.44 for predicting no change", "least_change_taken_as_resolved": "1.45 J/m²"}, "contact potential": {"bar": "missed, with an error in a change of 0.41 eV, against a bar of 0.30 and 0.82 for predicting no change", "least_change_taken_as_resolved": "0.45 eV"}}}, "warnings": ["Nothing tests how far the two crystals would react in time, or whether this interface could be grown. Other faces, endings or oxygen contents can give very different values."], "substrate": {"formula": "MoSi2", "space_group": "I4/mmm", "lattice_lengths_A": [3.198, 3.198, 7.817], "face": "(110)", "cells_in_the_ending": 1, "outer_planes_before_relaxing": "MoSi₂, MoSi₂ at 2.3 Å", "on_the_relaxed_bare_face": "each element's outermost atom lies at a depth of 0.0 Å for Si and 0.1 Å for Mo", "bare_work_function_eV": 4.17}, "film": {"formula": "Pt2Te3", "space_group": "R-3m", "lattice_lengths_A": [4.014, 4.014, 51.778], "face": "(0001)", "cells_in_the_ending": 1, "outer_planes_before_relaxing": "Te, Pt at 1.4 Å, Te at 2.7 Å", "on_the_relaxed_bare_face": "each element's outermost atom lies at a depth of 0.0 Å for Te and 1.4 Å for Pt", "note": "The lattice lengths are the unstrained crystal's, and the bare levels the strained film's.", "bare_work_function_eV": 4.62}, "fit": "4 cells of Pt₂Te₃(0001) on 3 of MoSi₂(110), with [11-20] along [001], in 53.0 Å² and 94 atoms; the film is strained by −2.4% and −2.6% in the plane and +4.1% along its normal", "values": {"work_of_separation_J_per_m2": 1.12, "shortest_distance_across_A": 2.67, "contact_potential_eV": 0.45}, "standard_errors": {}, "definitions": {"work_of_separation_J_per_m2": "The energy to part the interface into two relaxed slabs, with the film still strained.", "shortest_distance_across_A": "The shortest distance between an atom of the substrate and one of the film.", "contact_potential_eV": "The film's work function less the substrate's, on the bare faces that join."}, "search": ["the learned potential PET-MAD, with D3's dispersion, relaxed 32 placings, and has a work of separation of 1.38 J/m² for this one", "MoSi₂ ends, before relaxing and in one cell of its face, in MoSi₂, MoSi₂ at 2.3 Å", "Pt₂Te₃ ends, before relaxing and in one cell of its face, in Te, Pt at 1.4 Å, Te at 2.7 Å"], "other_endings": [], "bonding": "shortest distance across 2.67 Å (Te–Si, the film's atom first); contacts within 1.17 times their covalent radii and 0.7 Å of both atoms' shortest: Te–Si 1.9 per nm² at 2.67 Å, Te–Mo 5.7 per nm² at 2.83–2.91 Å", "structure": {"cell_A": [[-6.767, 3.915, 0.0], [-0.014, -7.829, 0.0], [0.0, 0.0, 43.2]], "symbols": "Mo Si Si Mo Si Si Mo Si Si Mo Si Si Mo Si Si Mo Si Si Mo Si Si Mo Si Si Mo Si Si Mo Si Si Mo Si Si Mo Si Si Mo Si Si Mo Si Si Mo Si Si Mo Si Si Mo Si Si Mo Si Si Te Pt Te Te Pt Pt Te Te Pt Te Te Pt Te Te Pt Pt Te Te Pt Te Te Pt Te Te Pt Pt Te Te Pt Te Te Pt Te Te Pt Pt Te Te Pt Te", "substrate_atoms": 54, "positions_from_the_learned_potential_A": [[-1.13, -1.95, 7.1], [-3.4, -0.64, 7.02], [-5.62, 0.65, 7.02], [-2.26, -3.91, 9.29], [-0.01, -2.6, 9.25], [-2.25, -1.31, 9.25], [-1.13, -1.96, 11.52], [-3.4, -0.65, 11.52], [-5.63, 0.65, 11.52], [-2.27, -3.92, 13.76], [-0.02, -2.61, 13.75], [-2.25, -1.31, 13.75], [-1.14, -1.96, 15.99], [-3.4, -0.64, 16.01], [-5.63, 0.64, 16.01], [-2.22, -3.94, 18.22], [-0.02, -2.62, 18.2], [-2.3, -1.35, 18.21], [-3.39, -5.87, 7.1], [-5.67, -4.55, 7.02], [-1.12, -7.18, 7.02], [-4.51, 0.0, 9.29], [-2.28, -6.52, 9.25], [-4.51, -5.22, 9.25], [-3.4, -5.87, 11.52], [-5.65, 3.27, 11.52], [-1.12, 0.65, 11.52], [-4.52, 0.0, 13.76], [-2.28, -6.52, 13.76], [-4.51, -5.23, 13.75], [-3.4, -5.86, 16.0], [-5.66, 3.27, 16.01], [-1.12, 0.64, 16.02], [-4.51, 0.04, 18.21], [-2.27, -6.51, 18.21], [-4.51, -5.16, 18.22], [-5.64, -1.95, 7.1], [-1.15, -4.55, 7.02], [-3.37, -3.26, 7.02], [-6.78, -3.91, 9.29], [-4.53, -2.6, 9.25], [-6.76, -1.31, 9.25], [-5.65, -1.96, 11.52], [-1.15, -4.56, 11.52], [-3.38, -3.27, 11.52], [-0.0, -0.0, 13.76], [-4.53, -2.6, 13.75], [-6.76, -1.31, 13.76], [-5.65, -1.96, 15.99], [-1.14, -4.57, 16.04], [-3.39, -3.26, 16.03], [-0.04, -0.04, 18.21], [-4.55, -2.6, 18.33], [-6.71, -1.35, 18.3], [-4.33, 1.22, 36.18], [-2.09, -6.61, 34.72], [-3.2, -0.74, 33.29], [-4.32, 1.23, 30.52], [-2.08, -6.6, 29.25], [-3.21, -4.64, 27.74], [-4.32, 1.24, 26.47], [-2.08, -6.61, 23.8], [-3.14, -0.75, 22.34], [-4.34, 1.04, 20.82], [-0.95, -0.74, 36.18], [-5.47, -4.65, 34.72], [-6.59, 1.22, 33.29], [-0.94, -0.73, 30.52], [-5.46, -4.64, 29.25], [-6.59, -2.68, 27.74], [-0.94, -0.72, 26.47], [-5.47, 3.16, 23.79], [-6.59, 1.24, 22.27], [-0.78, -0.61, 20.84], [-4.34, -2.7, 36.18], [-2.08, -2.7, 34.72], [-3.21, -4.65, 33.29], [-4.33, -2.68, 30.52], [-2.07, -2.68, 29.25], [-3.2, -0.72, 27.74], [-4.33, -2.68, 26.47], [-2.05, -2.71, 23.77], [-3.25, -4.69, 22.35], [-4.33, -2.69, 21.0], [-0.96, -4.66, 36.18], [-5.46, -0.74, 34.72], [-6.59, -2.7, 33.29], [-0.95, -4.64, 30.52], [-5.46, -0.72, 29.25], [-6.58, 1.23, 27.74], [-0.95, -4.64, 26.47], [-5.44, -0.67, 23.77], [-6.59, -2.62, 22.39], [-1.08, -4.54, 20.85]], "relaxed_positions_A": [[-1.13, -1.95, 7.1], [-3.4, -0.64, 7.02], [-5.62, 0.65, 7.02], [-2.26, -3.91, 9.29], [-0.01, -2.6, 9.25], [-2.25, -1.31, 9.25], [-1.13, -1.96, 11.52], [-3.4, -0.65, 11.52], [-5.63, 0.65, 11.52], [-2.26, -3.92, 13.77], [-0.02, -2.61, 13.77], [-2.25, -1.31, 13.77], [-1.14, -1.96, 16.0], [-3.4, -0.64, 16.04], [-5.62, 0.64, 16.04], [-2.21, -3.94, 18.24], [-0.01, -2.62, 18.2], [-2.29, -1.36, 18.24], [-3.39, -5.87, 7.1], [-5.67, -4.55, 7.02], [-1.12, -7.18, 7.02], [-4.51, 0.0, 9.29], [-2.28, -6.52, 9.25], [-4.51, -5.22, 9.25], [-3.4, -5.87, 11.52], [-5.65, 3.27, 11.52], [-1.12, 0.65, 11.52], [-4.51, 0.0, 13.77], [-2.28, -6.52, 13.77], [-4.51, -5.22, 13.77], [-3.39, -5.86, 16.01], [-5.65, 3.27, 16.04], [-1.11, 0.64, 16.04], [-4.52, 0.06, 18.25], [-2.27, -6.51, 18.22], [-4.49, -5.15, 18.24], [-5.64, -1.95, 7.1], [-1.15, -4.55, 7.02], [-3.37, -3.26, 7.02], [-6.78, -3.91, 9.29], [-4.53, -2.6, 9.25], [-6.76, -1.31, 9.25], [-5.65, -1.96, 11.52], [-1.15, -4.56, 11.52], [-3.38, -3.27, 11.52], [0.0, 0.0, 13.77], [-4.53, -2.6, 13.78], [-6.76, -1.31, 13.78], [-5.64, -1.96, 16.03], [-1.14, -4.56, 16.06], [-3.39, -3.27, 16.05], [-0.04, -0.05, 18.23], [-4.55, -2.6, 18.44], [-6.71, -1.36, 18.33], [-4.4, 1.24, 36.24], [-2.16, -6.59, 34.79], [-3.27, -0.72, 33.35], [-4.39, 1.25, 30.59], [-2.15, -6.58, 29.31], [-3.27, -4.62, 27.81], [-4.39, 1.26, 26.53], [-2.13, -6.61, 23.84], [-3.2, -0.74, 22.4], [-4.41, 1.06, 20.9], [-1.02, -0.72, 36.24], [-5.54, -4.63, 34.79], [-6.66, 1.24, 33.35], [-1.01, -0.71, 30.59], [-5.53, -4.62, 29.31], [-6.66, -2.66, 27.81], [-1.01, -0.7, 26.53], [-5.53, 3.16, 23.84], [-6.64, 1.25, 22.34], [-0.83, -0.62, 20.89], [-4.41, -2.68, 36.24], [-2.15, -2.68, 34.79], [-3.28, -4.63, 33.35], [-4.4, -2.66, 30.59], [-2.14, -2.66, 29.31], [-3.27, -0.7, 27.81], [-4.4, -2.66, 26.53], [-2.11, -2.72, 23.82], [-3.3, -4.69, 22.41], [-4.39, -2.68, 21.1], [-1.03, -4.64, 36.24], [-5.53, -0.72, 34.79], [-6.66, -2.67, 33.35], [-1.02, -4.62, 30.59], [-5.52, -0.7, 29.31], [-6.65, 1.25, 27.81], [-1.02, -4.62, 26.53], [-5.5, -0.67, 23.83], [-6.64, -2.62, 22.44], [-1.14, -4.51, 20.88]], "largest_force_eV_per_A": 0.036}, "run_times": ["structure search with the learned potential PET-MAD and D3 (94 atoms): 118 s on 16 vCPUs (AMD EPYC).", "r²SCAN+rVV10 relaxation of a slab in our DFT code, 3 runs (40 to 94 atoms): 66 to 409 s each on 16 vCPUs (AMD EPYC, Intel Xeon).", "r²SCAN+rVV10 single point of a slab in our DFT code, 3 runs (40 to 94 atoms): 29 to 272 s each on 16 vCPUs (AMD EPYC)."]}